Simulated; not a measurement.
{"formula": "Ag2Br3", "space_group": "C2/m", "property": "Bader charges", "method": {"name": "r²SCAN+rVV10, with Bader's analysis of the density", "program": "our DFT code", "known_error": "In our tests on over 100 crystals, our DFT code's and VASP's mean charges of an element differed by 0.01 e in the median, and by about 0.3 e at most, in perchlorates, where our DFT code's match a calculation with all the electrons."}, "notes": ["A Bader charge is not an oxidation state: in a salt it's usually smaller, and in an alloy it also counts how the atoms share the space.", "Our own script averages the atoms' charges, and gives any maximum of the density on a bond between two like atoms of a non-metal or metalloid to those atoms.", "Electrons between the atoms, as in an electride, count as an atom's unless the density has a maximum there.", "The remaining notes are on the crystal's structure and ground state.", "Without a U, r²SCAN+rVV10 can turn an insulating oxide or halide with moments into a metal.", "r²SCAN+rVV10 can give a metal moments that are too large, or that the real one lacks, and can choose the wrong order."], "caution": "The crystal's structure or ground state is in some doubt; see the notes after the results.", "structure": {"cell": {"a": 7.163, "b": 11.396, "c": 7.114, "beta": 116.59}, "sites": [["Ag", "2a", 0, 0, 0], ["Ag", "2d", 0, 0.5, 0.5], ["Ag", "4g", 0, 0.3397, 0], ["Br", "4i", 0.2452, 0, 0.7384], ["Br", "8j", 0.2471, 0.168, 0.2498]], "relaxed_in": "r²SCAN+rVV10", "starting_structure": "a calculated one from the Alexandria database"}, "values": {"mean_charges_e": {"Ag": 0.6, "Br": -0.4}, "mean_basin_volumes_Å3": {"Ag": 18.5, "Br": 31.0}}, "ground_state": {"method": "r²SCAN+rVV10", "program": "our DFT code", "energy_above_hull_meV_per_atom": 3, "magnetic_order": "ferromagnetic", "kind_of_order_is_decided_in_this_method": false}, "notes_on_the_results": {"notes": ["The remaining notes are on the crystal's structure and ground state.", "The crystal's relaxation began in space group Cm with 10 atoms in the primitive cell, and ended within 0.03 Å of the higher symmetry of space group C2/m.", "The magnetic order is undecided, since the lowest states are too close to rank with confidence."]}, "run_times": {"this_property": ["Our DFT code, r²SCAN+rVV10 single point with Bader charges (10 atoms, 360 k-points, spin-polarised): 1.8 min on 16 vCPUs (Intel Xeon)."]}}